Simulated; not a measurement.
{"molecule": "ZrClBr2", "what": "How dibromochlorozirconium ionises, takes up an electron and breaks into ions, in the gas", "formula": "Br2ClZr", "about": "Each species is calculated as one molecule in vacuum, in its lowest form found. Molecules are chosen to fill series, and some have never been made.", "series": ["The ions of MClBr2, in the gas", "The ions of ZrBr2X, in the gas", "The ions of ZrClX2, in the gas", "The ions of ZrClₙBr2, in the gas", "The ions of ZrCl₃₋ₙBrₙ, in the gas", "The ions of ZrClBrₙ, in the gas", "Ions by the loss of Cl from MClBr2, in the gas", "Ions by the loss of X from ZrBr2X, in the gas", "Ions by the loss of Cl from ZrClX2, in the gas", "Ions by the loss of Cl from ZrCl₃₋ₙBrₙ, in the gas", "Ions by the loss of Cl from ZrClBrₙ, in the gas", "Ions by the loss of Br from MClBr2, in the gas", "Ions by the loss of Br from ZrBr2X, in the gas", "Ions by the loss of X from ZrClX2, in the gas", "Ions by the loss of Br from ZrClₙBr2, in the gas", "Ions by the loss of Br from ZrCl₃₋ₙBrₙ, in the gas", "Ions by the loss of Br from ZrClBrₙ, in the gas"], "method": {"program": "PySCF 2.15.1, with density fitting. Our own code converges most of its orbitals, by direct minimisation, moves the atoms, and does some of its sums in a faster order.", "structures": "Relaxed in ωB97X-D3(BJ) and def2-TZVP (def2-SVP on C and H past 12 atoms), with core potentials beyond Kr, and with diffuse s and p functions for an anion. Differences of its forces gave the harmonic vibrations. Hirshfeld's charges and spins rest on spherical, spin-restricted Hartree–Fock atoms in their ground configurations, with fractional fillings.", "search": "A neutral's shapes, conformers and spins were searched with the learned potential OrbMol-v2, and then with DFT. Each ion was relaxed in its likely spins, first in def2-SVP, from the neutral's structure, from forms that the potential proposed and, with up to 8 atoms, from stretched and bent ones. It's the lowest form that any start reached, even if its bonds changed. Other isomers weren't searched for, and may lie lower.", "energies": "Differences of single points on those structures, with all electrons and scalar relativity (X2C), in x2c-TZVPPall with diffuse s, p and d functions (on H, x2c-TZVPall with a diffuse s). Each electronic state is the lowest found in ωB97X-D3(BJ), and the other methods start from it. Open shells are unrestricted, and so is a singlet where that was found to lower it. The main method is ωB97M-V, whose VV10 term is added after convergence, and B2GP-PLYP is a double hybrid. Each species has the spin that is lowest in ωB97M-V, unless all three other functionals put another lower. PBE0, and r²SCAN more so, tend to spread a hole or an extra electron too widely, which makes such ions too stable. An anion counts only if it holds its electron, in ωB97M-V and at its own structure, since the energy of one that doesn't depends on the basis.", "CCSD(T)": "On BHandHLYP's determinant of the same state, in x2c-QZVPPall with diffuse s to f functions (on H, x2c-TZVPPall with diffuse s and p). The empty orbitals are cut to the natural ones with fillings over about 10⁻⁴, and MP2 adds the rest. The valence is correlated, with the outer core of groups 1 to 12 and the filled d shell of groups 13 and 14. It isn't extrapolated to a complete basis.", "shared_terms": "Every method's value includes the same spin–orbit shift, from two-component X2C with Boettger's screening, in a split-valence basis, with 30% exact and 70% non-collinear Slater exchange, whose spin part is scaled where a transition metal's spin would otherwise change. In tests that scaling itself lowered a state by up to 0.14 eV (2% of an ionisation energy), and which states had it isn't recorded. The shift can also miss much of a degenerate level's lowering, which matters most in small radicals of heavy metals. Adiabatic values and thresholds are for 0 K, with the same unscaled zero-point energies. Vertical ones have none. An affinity is positive where the anion lies below the neutral.", "neutrals_whose_search_was_refined_in_PBE0-D3(BJ)_in_dft": ["ZrBr2"]}, "checks_against_measurements": ["On 24 measured vertical ionisation energies of transition metals' compounds (d⁰ and d¹⁰ halides and oxides, metallocenes and two carbonyls), ωB97M-V is off by a mean of 0.22 eV (2.3%), which passes the limit of 5% that was set beforehand, as do its trends. Its mean signed error is -0.7%, and its largest is 0.64 eV. Its differences between related molecules are 32% off, and 27 of the 30 that are clearly not zero have the right sign. The other methods' mean errors are PBE0-D3(BJ) 3.5% on 24, r²SCAN-D4 4.2% on 24, B2GP-PLYP-D3(BJ) 4.2% on 24, CCSD(T) 1.6% on 16.", "On 23 measured adiabatic ionisation energies of transition metals' compounds (small oxides, carbonyls, Cp compounds and three monofluorides), ωB97M-V is off by a mean of 0.22 eV (2.9%), which passes the limit of 5% that was set beforehand, as do its trends. It had no case like this one, so this counts as unchecked.", "On 36 measured adiabatic electron affinities of transition metals' compounds (mostly oxides and carbonyls, with only two halides), ωB97M-V is off by a mean of 0.20 eV (9.8%), which passes the limit of 12% that was set beforehand, as do its trends. It had no case like this one, so this counts as unchecked.", "On 14 measured vertical detachment energies (two thirds of them of metal halides' closed-shell anions), ωB97M-V is off by a mean of 0.13 eV (2.7%), but that is too few to judge. It gave no value for 1 more. Its mean signed error is -2.0%, and its largest is 0.22 eV. Its differences between related molecules are 17% off, and 5 of the 5 that are clearly not zero have the right sign. The other methods' mean errors are PBE0-D3(BJ) 11.1% on 14, r²SCAN-D4 15.0% on 14, B2GP-PLYP-D3(BJ) 5.4% on 14, CCSD(T) 1.2% on 14.", "On 16 measured thresholds of dissociative ionisation (of halomethanes, three hydrides and three carbonyls), ωB97M-V is off by a mean of 0.25 eV (2.1%), which passes the limit of 3% that was set beforehand, as do its trends. It had no case like this one, so this counts as unchecked.", "Vertical affinities and the other thresholds have no check of their own."], "check_of_the_search": "120 of these molecules, of up to 25 atoms, were drawn at random and calculated again from other starts, with twice the search. Of 63 main-group ones, 59 kept their ionisation energies and adiabatic affinity within 0.05 eV (about 0.5% of an ionisation energy), and in 1 a value changed by over 0.2 eV or only one search found the ion. Of 57 with a transition metal, 54 kept their ionisation energies and adiabatic affinity within 0.05 eV (about 0.5% of an ionisation energy), and in none a value changed by over 0.2 eV or only one search found the ion.", "check_in_a_second_code": "Psi4 1.11 repeated ωB97M-V's single points for 56 small molecules drawn at random, from its own first guess and with no search for the electronic state. Of 99 adiabatic ionisation energies and affinities, 88 agree within 0.02 eV (about 0.2% of an ionisation energy, or 1% of an affinity), and 9 differ by over 0.1 eV. In 8 of those Psi4's total energies are the higher, as they would be if it stopped in a higher state. The median difference is 0.3 meV. ", "doubts": ["Some of these results are doubtful; see the notes after them."], "ionisation": {"vertical_ionisation_energy": {"eV": {"ωB97M-V": 7.98, "PBE0-D3(BJ)": 7.9, "r²SCAN-D4": 7.85, "B2GP-PLYP-D3(BJ)": 7.85, "CCSD(T)": 7.92}, "agreement": "They agree on its sign, and span 0.13 eV (2% of ωB97M-V's).", "of_which_eV": {"spin–orbit": -0.01}}, "adiabatic_ionisation_energy": {"eV": {"ωB97M-V": 7.79, "PBE0-D3(BJ)": 7.68, "r²SCAN-D4": 7.65, "B2GP-PLYP-D3(BJ)": 7.67, "CCSD(T)": 7.76}, "agreement": "They agree on its sign, and span 0.14 eV (2% of ωB97M-V's).", "of_which_eV": {"zero-point": 0.01, "spin–orbit": 0.0}}, "the_ion's_relaxation_from_the_neutral's_structure_in_ωB97M-V_eV": -0.2, "the_orbital_that_is_emptied_in_ωB97M-V": {"percent_on": {"Zr 4d": 72, "Zr 5s": 21, "beyond the free atoms' filled and partly filled shells": 6}, "rms_radius_Å": 1.5, "without_that_electron_it_is_a": "singlet"}}, "attachment": {"vertical_electron_affinity": {"eV": {"ωB97M-V": 1.37, "PBE0-D3(BJ)": 1.25, "r²SCAN-D4": 1.22, "B2GP-PLYP-D3(BJ)": 1.3, "CCSD(T)": 1.42}, "agreement": "They agree on its sign, and span 0.20 eV (15% of ωB97M-V's).", "of_which_eV": {"spin–orbit": 0.0}}, "adiabatic_electron_affinity": {"eV": {"ωB97M-V": 1.5, "PBE0-D3(BJ)": 1.48, "r²SCAN-D4": 1.44, "B2GP-PLYP-D3(BJ)": 1.38, "CCSD(T)": 1.43}, "agreement": "They agree on its sign, and span 0.12 eV (8% of ωB97M-V's).", "of_which_eV": {"zero-point": 0.02, "spin–orbit": 0.0}}, "anion's_vertical_detachment_energy": {"eV": {"ωB97M-V": 1.76, "PBE0-D3(BJ)": 1.77, "r²SCAN-D4": 1.7, "B2GP-PLYP-D3(BJ)": 1.65, "CCSD(T)": 1.7}, "agreement": "They agree on its sign, and span 0.12 eV (7% of ωB97M-V's).", "of_which_eV": {"spin–orbit": 0.0}}, "the_ion's_relaxation_from_the_neutral's_structure_in_ωB97M-V_eV": -0.12, "the_extra_electron's_orbital_in_the_relaxed_anion_in_ωB97M-V": {"percent_on": {"Zr 4d": 83, "Br 4p": 11, "beyond the free atoms' filled and partly filled shells": 6}, "rms_radius_Å": 1.6, "without_that_electron_it_is_a": "doublet"}}, "breaking": {"a_threshold_is": "The least energy that an electron has to bring, for two parts at rest in their lowest forms. An ion can appear later than that, since no barrier or rate of breaking is calculated, and attachment happens only at the molecule's resonances, which aren't calculated either. A negative threshold means that the step gives out energy. To break a bond into neutrals or an ion pair, an electron usually has to excite the molecule first, which can take several eV more than the energy given. Only the breaks that are listed were calculated, and another, such as one within a ligand or the loss of H2 or HX, may need less.", "breaks": [{"parts": [{"species": "ZrBr2", "name": "zirconium dibromide", "spins": {"ZrBr2": "triplet", "ZrBr2⁺": "doublet", "ZrBr2⁻": "doublet"}, "in_ωB97M-V_eV": {"adiabatic ionisation energy": 7.15, "adiabatic electron affinity": 1.64}}, {"species": "Cl", "name": "chlorine atom", "spins": {"Cl": "doublet", "Cl⁺": "triplet", "Cl⁻": "singlet"}, "in_ωB97M-V_eV": {"adiabatic ionisation energy": 12.99, "adiabatic electron affinity": 3.59}}], "thresholds": [{"bond dissociation energy at 0 K": "ZrClBr2 → ZrBr2 + Cl", "eV": {"ωB97M-V": 5.24, "PBE0-D3(BJ)": 5.19, "r²SCAN-D4": 5.26, "B2GP-PLYP-D3(BJ)": 5.26, "CCSD(T)": 5.25}, "agreement": "They agree on its sign, and span 0.07 eV (1% of ωB97M-V's).", "of_which_eV": {"zero-point": -0.04, "spin–orbit": -0.05}}, {"dissociative ionisation": "e⁻ + ZrClBr2 → ZrBr2⁺ + Cl + 2 e⁻", "eV": {"ωB97M-V": 12.38, "PBE0-D3(BJ)": 12.31, "r²SCAN-D4": 12.36, "B2GP-PLYP-D3(BJ)": 12.38, "CCSD(T)": 12.43}, "agreement": "They agree on its sign, and span 0.12 eV (1% of ωB97M-V's).", "of_which_eV": {"zero-point": -0.03, "spin–orbit": -0.04}, "dissociation_energy_of_ZrClBr2⁺_into_these_in_ωB97M-V_eV": 4.59}, {"dissociative ionisation": "e⁻ + ZrClBr2 → ZrBr2 + Cl⁺ + 2 e⁻", "eV": {"ωB97M-V": 18.22, "PBE0-D3(BJ)": 18.16, "r²SCAN-D4": 18.29, "B2GP-PLYP-D3(BJ)": 18.15, "CCSD(T)": 18.15}, "agreement": "They agree on its sign, and span 0.14 eV (1% of ωB97M-V's).", "of_which_eV": {"zero-point": -0.04, "spin–orbit": -0.02}, "dissociation_energy_of_ZrClBr2⁺_into_these_in_ωB97M-V_eV": 10.43}, {"dissociative attachment": "e⁻ + ZrClBr2 → ZrBr2⁻ + Cl", "eV": {"ωB97M-V": 3.6, "PBE0-D3(BJ)": 3.85, "r²SCAN-D4": 4.07, "B2GP-PLYP-D3(BJ)": 3.73, "CCSD(T)": 3.59}, "agreement": "They agree on its sign, and span 0.48 eV (13% of ωB97M-V's).", "of_which_eV": {"zero-point": -0.04, "spin–orbit": -0.07}, "dissociation_energy_of_ZrClBr2⁻_into_these_in_ωB97M-V_eV": 5.1}, {"dissociative attachment": "e⁻ + ZrClBr2 → ZrBr2 + Cl⁻", "eV": {"ωB97M-V": 1.65, "PBE0-D3(BJ)": 1.67, "r²SCAN-D4": 1.69, "B2GP-PLYP-D3(BJ)": 1.75, "CCSD(T)": 1.73}, "agreement": "They agree on its sign, and span 0.10 eV (6% of ωB97M-V's).", "of_which_eV": {"zero-point": -0.04, "spin–orbit": -0.01}, "dissociation_energy_of_ZrClBr2⁻_into_these_in_ωB97M-V_eV": 3.15}, {"ion pair": "e⁻ + ZrClBr2 → ZrBr2⁺ + Cl⁻ + e⁻", "eV": {"ωB97M-V": 8.8, "PBE0-D3(BJ)": 8.79, "r²SCAN-D4": 8.79, "B2GP-PLYP-D3(BJ)": 8.87, "CCSD(T)": 8.9}, "agreement": "They agree on its sign, and span 0.11 eV (1% of ωB97M-V's).", "of_which_eV": {"zero-point": -0.03, "spin–orbit": 0.0}}]}, {"parts": [{"species": "ZrClBr", "name": "bromochlorozirconium", "spins": {"ZrClBr": "triplet", "ZrClBr⁺": "doublet", "ZrClBr⁻": "doublet"}, "in_ωB97M-V_eV": {"adiabatic ionisation energy": 7.17, "adiabatic electron affinity": 1.6}}, {"species": "Br", "name": "bromine atom", "spins": {"Br": "doublet", "Br⁺": "triplet", "Br⁻": "singlet"}, "in_ωB97M-V_eV": {"adiabatic ionisation energy": 11.71, "adiabatic electron affinity": 3.23}}], "thresholds": [{"bond dissociation energy at 0 K": "ZrClBr2 → ZrClBr + Br", "eV": {"ωB97M-V": 4.5, "PBE0-D3(BJ)": 4.55, "r²SCAN-D4": 4.63, "B2GP-PLYP-D3(BJ)": 4.65, "CCSD(T)": 4.59}, "agreement": "They agree on its sign, and span 0.15 eV (3% of ωB97M-V's).", "of_which_eV": {"zero-point": -0.03, "spin–orbit": -0.16}}, {"dissociative ionisation": "e⁻ + ZrClBr2 → ZrClBr⁺ + Br + 2 e⁻", "eV": {"ωB97M-V": 11.67, "PBE0-D3(BJ)": 11.72, "r²SCAN-D4": 11.78, "B2GP-PLYP-D3(BJ)": 11.82, "CCSD(T)": 11.8}, "agreement": "They agree on its sign, and span 0.15 eV (1% of ωB97M-V's).", "of_which_eV": {"zero-point": -0.02, "spin–orbit": -0.15}, "dissociation_energy_of_ZrClBr2⁺_into_these_in_ωB97M-V_eV": 3.88}, {"dissociative ionisation": "e⁻ + ZrClBr2 → ZrClBr + Br⁺ + 2 e⁻", "eV": {"ωB97M-V": 16.21, "PBE0-D3(BJ)": 16.3, "r²SCAN-D4": 16.45, "B2GP-PLYP-D3(BJ)": 16.32, "CCSD(T)": 16.26}, "agreement": "They agree on its sign, and span 0.24 eV (1% of ωB97M-V's).", "of_which_eV": {"zero-point": -0.03, "spin–orbit": -0.21}, "dissociation_energy_of_ZrClBr2⁺_into_these_in_ωB97M-V_eV": 8.41}, {"dissociative attachment": "e⁻ + ZrClBr2 → ZrClBr⁻ + Br", "eV": {"ωB97M-V": 2.9, "PBE0-D3(BJ)": 3.25, "r²SCAN-D4": 3.26, "B2GP-PLYP-D3(BJ)": 3.15, "CCSD(T)": 2.97}, "agreement": "They agree on its sign, and span 0.36 eV (12% of ωB97M-V's).", "of_which_eV": {"zero-point": -0.03, "spin–orbit": -0.18}, "dissociation_energy_of_ZrClBr2⁻_into_these_in_ωB97M-V_eV": 4.4}, {"dissociative attachment": "e⁻ + ZrClBr2 → ZrClBr + Br⁻", "eV": {"ωB97M-V": 1.27, "PBE0-D3(BJ)": 1.29, "r²SCAN-D4": 1.31, "B2GP-PLYP-D3(BJ)": 1.41, "CCSD(T)": 1.33}, "agreement": "They agree on its sign, and span 0.14 eV (11% of ωB97M-V's).", "of_which_eV": {"zero-point": -0.03, "spin–orbit": 0.0}, "dissociation_energy_of_ZrClBr2⁻_into_these_in_ωB97M-V_eV": 2.77}, {"ion pair": "e⁻ + ZrClBr2 → ZrClBr⁺ + Br⁻ + e⁻", "eV": {"ωB97M-V": 8.44, "PBE0-D3(BJ)": 8.46, "r²SCAN-D4": 8.45, "B2GP-PLYP-D3(BJ)": 8.59, "CCSD(T)": 8.54}, "agreement": "They agree on its sign, and span 0.15 eV (2% of ωB97M-V's).", "of_which_eV": {"zero-point": -0.02, "spin–orbit": 0.0}}]}], "notes": ["In ωB97M-V the lowest dissociative ionisation here is e⁻ + ZrClBr2 → ZrClBr⁺ + Br + 2 e⁻, at 11.67 eV. It's the lowest in the other methods too.", "In ωB97M-V the lowest dissociative attachment here is e⁻ + ZrClBr2 → ZrClBr + Br⁻, at 1.27 eV. It's the lowest in the other methods too."]}, "structures": [{"species": "ZrClBr2", "spin": "doublet", "⟨S²⟩_in_ωB97M-V": 0.75, "starts_relaxed": {"by the learned potential": 16, "by DFT": 5}, "in_ωB97X-D3(BJ)": {"parts": [{"part": "Zr", "count": 1, "Hirshfeld_charge_e": 0.51, "Hirshfeld_spin": 0.96}, {"part": "Cl", "count": 1, "distances_Å": {"Zr–Cl": 2.326}, "Hirshfeld_charge_e": -0.19, "Hirshfeld_spin": 0.01}, {"part": "Br", "count": 2, "distances_Å": {"Zr–Br": 2.472}, "Hirshfeld_charge_e": -0.16, "Hirshfeld_spin": 0.01}], "angles_degrees": {"Br–Zr–Br": [120], "Br–Zr–Cl": [120]}, "zero_point_energy_eV": 0.074, "harmonic_wavenumbers_cm⁻¹": "50 60 76 257 335 421", "atoms_Å": "Zr 0.000 0.000 0.000; Cl 0.531 -2.261 0.115; Br -2.248 0.699 -0.755; Br 1.688 1.694 0.624"}}, {"species": "ZrClBr2⁺", "spin": "singlet", "spins_relaxed": ["singlet", "triplet"], "starts_relaxed": {"by the learned potential": 24, "by DFT": 9}, "in_ωB97X-D3(BJ)": {"parts": [{"part": "Zr", "count": 1, "Hirshfeld_charge_e": 0.95}, {"part": "Cl", "count": 1, "distances_Å": {"Zr–Cl": 2.25}, "Hirshfeld_charge_e": -0.02}, {"part": "Br", "count": 2, "distances_Å": {"Zr–Br": 2.39}, "Hirshfeld_charge_e": 0.04}], "angles_degrees": {"Br–Zr–Br": [110], "Br–Zr–Cl": [110]}, "zero_point_energy_eV": 0.089, "harmonic_wavenumbers_cm⁻¹": "69 84 97 328 375 481", "atoms_Å": "Zr 0.000 0.000 0.000; Cl 0.724 -2.024 -0.665; Br -1.818 0.724 -1.372; Br 1.783 1.589 -0.087"}}, {"species": "ZrClBr2⁻", "spin": "triplet", "⟨S²⟩_in_ωB97M-V": 2.0, "spins_relaxed": ["singlet", "triplet"], "electronic_energies_of_other_low_spins_over_this_one_eV": {"singlet": {"ωB97M-V": 0.0, "PBE0-D3(BJ)": 0.1, "r²SCAN-D4": 0.06, "B2GP-PLYP-D3(BJ)": 0.02, "note": "This is a mixture of spins (⟨S²⟩ is 0.44 in ωB97M-V), so the pure singlet's gap may differ much."}}, "starts_relaxed": {"by the learned potential": 40, "by DFT": 16}, "in_ωB97X-D3(BJ)": {"parts": [{"part": "Zr", "count": 1, "Hirshfeld_charge_e": 0.11, "Hirshfeld_spin": 1.81}, {"part": "Cl", "count": 1, "distances_Å": {"Zr–Cl": 2.422}, "Hirshfeld_charge_e": -0.34, "Hirshfeld_spin": 0.03}, {"part": "Br", "count": 2, "distances_Å": {"Zr–Br": 2.603}, "Hirshfeld_charge_e": -0.38, "Hirshfeld_spin": 0.08}], "angles_degrees": {"Br–Zr–Br": [108], "Br–Zr–Cl": [125, 126]}, "zero_point_energy_eV": 0.057, "harmonic_wavenumbers_cm⁻¹": "32 52 52 208 228 342", "atoms_Å": "Zr 0.000 0.000 0.000; Cl 1.652 -1.159 -1.340; Br 0.482 1.578 2.013; Br -2.577 -0.112 -0.360"}}], "notes_on_the_results": {"doubts": ["The singlet of ZrClBr2⁻ lies too close to its triplet to be sure of its spin.", "The methods disagree on the spin of ZrBr2⁻: the quartet is lower in PBE0-D3(BJ) and r²SCAN-D4, by up to 0.22 eV. The relaxed ZrBr2⁻ is taken as the doublet in every method.", "The methods disagree on the spin of ZrClBr⁻: the quartet is lower in PBE0-D3(BJ), by up to 0.02 eV. The relaxed ZrClBr⁻ is taken as the doublet in every method."]}, "run_times": ["search over shapes, conformers and spins, with the learned potential OrbMol-v2, 2 runs (3 to 4 atoms): 10 to 11 s each on 4 vCPUs (AMD EPYC, Intel Xeon).", "ωB97X-D3(BJ) relaxations of a neutral species, with its vibrations, and its single points in four functionals and with spin–orbit coupling, and its ions at that structure, its Hartree–Fock orbitals and its dipole in small fields, in PySCF, 5 runs (1 to 4 atoms): 18 to 1,439 s each on 4 vCPUs (AMD EPYC).", "CCSD(T) in a quadruple-zeta basis, in PySCF, 6 runs (4 atoms): 100 to 585 s each on 16 vCPUs (AMD EPYC, Intel Xeon).", "search over the ions' shapes, conformers and spins, with the learned potential OrbMol-v2, 3 runs (3 to 4 atoms): 18 to 19 s each on 4 vCPUs (AMD EPYC, Intel Xeon).", "ωB97X-D3(BJ) relaxations of a cation, with its vibrations, and its single points in four functionals and with spin–orbit coupling, in PySCF, 5 runs (1 to 4 atoms): 14 to 801 s each on 4 vCPUs (AMD EPYC, Intel Xeon).", "ωB97X-D3(BJ) relaxations of an anion, with its vibrations, and its single points in four functionals and with spin–orbit coupling, in PySCF, 5 runs (1 to 4 atoms): 13 to 2,150 s each on 4 vCPUs (AMD EPYC, Intel Xeon).", "CCSD(T) in a quadruple-zeta basis, in PySCF, 6 runs (3 atoms): 190 to 982 s each on 8 vCPUs (AMD EPYC, Intel Xeon).", "CCSD(T) in a quadruple-zeta basis, in PySCF, 6 runs (1 atoms): 6 to 16 s each on 4 vCPUs (AMD EPYC).", "a repeat of two charges' ωB97M-V single points, for the orbital between them, in PySCF (4 atoms): 85 s on 4 vCPUs (Intel Xeon)."]}